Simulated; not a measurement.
{"formula": "PbPdCl4", "space_group": "I-4m2", "property": "relaxed structure and formation energy", "method": {"name": "r²SCAN+rVV10", "program": "dft"}, "notes": ["A learned potential took the relaxation's first steps, and DFT finished it. No distortion of lower symmetry was looked for, except any that an order of spins or orbitals brings, so the crystal may be unstable against one.", "The values with spin–orbit coupling rest on a further run, with no atom moved. All the others leave it out. In our tests on four compounds of Pb, formation energies lay 0.12 eV per atom below measured enthalpies on average without the coupling, and 0.03 below with it.", "The hull is built from a list of measured and predicted phases of these elements, in the same method. Most of those were relaxed by a learned potential and then loosely by DFT, which in a few left the potential's cell as it was.", "In our tests the cohesive energies of 22 transition metals missed by 0.4 eV per atom on average, and a compound carries its elements' errors in proportion.", "Without spin–orbit coupling, which lowers free atoms of Tl, Pb, Bi and Po, the cohesive energy is too high.", "The formation energy is relative to fcc Pb, fcc Pd (ferromagnetic in r²SCAN+rVV10, unlike the real metal; the moments lower that metal by about 10 meV per Pd atom) and Cl₂ molecules.", "Our list of phases has no other structure of this formula, so none was compared.", "In our tests on compounds of Rh, Ir, Pd, Pt or Au with oxygen or a halogen, the gap in r²SCAN+rVV10 was typically 30 to 50% narrower than HSE06's, which may itself be too wide."], "values": {"formation_energy_eV_per_atom": -1.019, "energy_above_hull_meV_per_atom": 69, "cohesive_energy_eV_per_atom": 3.15, "band_gap_eV": 1.46, "gap_is_direct": false, "least_direct_gap_eV": 1.67, "density_g_per_cm3": 4.58, "volume_Å3_per_atom": 27.53, "magnetic_order": "none", "formation_energy_with_spin_orbit_eV_per_atom": -0.965, "band_gap_with_spin_orbit_eV": 1.4, "least_direct_gap_with_spin_orbit_eV": 1.62, "dimensions_of_bonding": 3, "is_polar": false, "nearest_neighbours_Å": {"Pd–Cl": 2.31, "Pb–Cl": 3.0}, "neighbours": {"Pb": "8 Cl at 3.00 Å [PbCl₈ cube]", "Pd": "4 Cl at 2.31 Å [PdCl₄ square]", "Cl": "1 Pd at 2.31 Å and 2 Pb at 3.00 Å"}, "shortest_distances_of_other_pairs_Å": {"Pb–Pd": 3.84}, "lowest_mixture_of_other_formulas": [{"formula": "PbCl2", "space_group": "Pnma", "share_of_atoms": 0.5, "formation_energy_eV_per_atom": -1.464, "structure_is_from": "the Materials Project"}, {"formula": "PdCl2", "space_group": "P2_1/c", "share_of_atoms": 0.5, "formation_energy_eV_per_atom": -0.712, "structure_is_from": "the Materials Project"}], "energy_above_that_mixture_meV_per_atom": 69}, "structure": {"cell": {"a": 6.789, "c": 7.168}, "sites": [["Pb", "2a", 0, 0, 0], ["Pd", "2c", 0, 0.5, 0.25], ["Cl", "8h", 0.2401, 0.7401, 0.25]], "relaxed_in": "r²SCAN+rVV10", "before_relaxation": {"source": "a calculated one from the Alexandria database", "space_group": "I-4m2", "cell": {"a": 6.923, "c": 7.318}, "sites": [["Pb", "2a", 0, 0, 0], ["Pd", "2c", 0, 0.5, 0.25], ["Cl", "8h", 0.2367, 0.7367, 0.25]]}}, "notes_on_the_results": {"notes": ["Through its 8 Cl, Pb shares edges with 4 Pd, and corners with 8 Pb. Through its 4 Cl, Pd shares edges with 4 Pb.", "No moments survive from a start with parallel spins.", "The band gap is indirect, from the zone-boundary point k = (0, 0, 1) to the zone-boundary point k = (0.5, 0.5, 0.5). The least direct gap lies at the zone-boundary point k = (0.5, 0.5, 0). Here k is in the reciprocal axes of the conventional cell."], "on_the_method": {"known_error": "On compounds with a large volume per atom in our tests, it missed measured formation enthalpies by 0.06 eV per atom and volumes by 1.7% on average. Its competing phases and elements may have used any of our builds. Put on one zero, their energies agreed within 0.13 meV per atom in nine of ten, but about one magnetic run in fifty ended in another state."}}, "run_times": {"relaxation_and_ground_state": ["The learned potential PET-MAD, first guess at the structure, which DFT may not use (6 atoms): 12 s on 4 vCPUs (AMD EPYC).", "r²SCAN+rVV10 single point, 2 runs (6 atoms): 9 s (32 k-points) and 15 s (4×4×4 k-mesh, spin-polarised) on 4 vCPUs (Intel Xeon).", "r²SCAN+rVV10 relaxation, 2 runs (6 atoms): 20 s (4×4×4 k-mesh, 6 steps) and 29 s (256 k-points, 5 steps) on 4 vCPUs (Intel Xeon).", "r²SCAN+rVV10 single point with band energies, 2 runs (6 atoms, 4×4×4 k-mesh): 18 s (bands at 59 k-points) and 18 s (bands at 37 k-points) on 4 vCPUs (Intel Xeon).", "r²SCAN+rVV10+SOC single point with band energies (6 atoms, 32 k-points, bands at 10 k-points): 20 s on 4 vCPUs (Intel Xeon).", "Together these used 9.4 vCPU-minutes."]}}